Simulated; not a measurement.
{"material": "amorphous SiO₂/largely crystalline HfO₂ with an oxide layer of 75% Al and 25% W", "family": "dipole layers between amorphous silica and largely crystalline hafnia", "design": {"dopant": "W", "codopant": "Al", "share": 75}, "added_cations_1e14_per_cm2": {"Al": 5.44, "W": 1.81}, "method": "Learned potentials made this structure. NEP89 quenched the two films, and PET-MAD relaxed them, and then, with every mass set to 25 u, melted the middle of the stack at 5000 K, held it at 3200 K for 4.5 ps, cooled it to 1400 K in 9 ps and then to 100 K, and relaxed it. r²SCAN at 500 eV (PAW, Γ point, dipole correction) then relaxed it for up to 12 steps, towards 0.12 eV/Å. Atoms tagged 0 stayed where the potentials put them, and those tagged 2 moved as one body. The undoped stacks' and crystalline oxides' values were calculated beforehand in the DFT code, with the same PAW files. A threshold shift is the vacuum step of a blank, which is the same stack with a layer of HfO₂, less this stack's.", "check_against_measurements": "This method missed its check: for six elements, differences between mean shifts were 0.32 V off, where 0.25 was allowed and predicting no change gives 0.44. That supports a large change's direction, and not its size. The other quantities are unchecked. Measured with Al alone, in other stacks: +40 mV for each 10¹⁴/cm² (Suarez-Segovia et al., IEEE Electron Device Letters), and +0.12 V for 0.56 nm of its oxide (Zheng et al., IEEE Transactions on Electron Devices, 2022). No measured shift was compared for W.", "limits": "There is no silicon channel, gate metal or fixed charge, and the layer was put at the interface by hand. The potentials have no explicit long-range electrostatics. PET-MAD's energies favour large dipoles more than r²SCAN's do, so it probably exaggerates differences between layers. The slab's free faces can set its gap. The melt's height is fixed by an assumed volume for each oxide, which the added thickness mostly repeats.", "note": "This is one small glass. Its step scatters from glass to glass by 0.6 to 1.2 V, depending on the layer, so only the mean of many is a prediction. A state's shares are as the DFT code divides it among the atoms, and another division would give other shares.", "zero_of_the_shifts": "The blank only adds HfO₂ to HfO₂, which should shift nothing, yet its vacuum step lies 0.26 ± 0.05 V from that of the stack with no layer, for an unknown cause. So the zero of these shifts is unsure by about that much, and those from the blank were mostly more negative than the measured ones.", "threshold_shift_of_all_cells_V": {"mean": 0.065, "standard_error": 0.077, "cells": 125, "mean_from_the_stack_with_no_layer": 0.329}, "r2SCAN": {"vacuum_step_hafnia_less_silica_eV": -1.38, "slab_gap_eV": 3.136, "highest_filled_state_shares": {"O": 0.95, "Si": 0.0, "Hf": 0.05, "Al": 0.0, "W": 0.0}, "lowest_empty_state_shares": {"O": 0.4, "Si": 0.0, "Hf": 0.07, "Al": 0.0, "W": 0.53}, "threshold_shift_V": -0.238, "largest_force_left_eV_per_angstrom": 0.118, "dopants": {"Al": {"effective_coordination_number": 4.39, "oxygen_bond_angstrom": 1.798, "share_of_its_oxygens_on_Si": 0.36, "share_of_its_oxygens_on_Hf": 0.73}, "W": {"effective_coordination_number": 4.38, "oxygen_bond_angstrom": 1.805, "share_of_its_oxygens_on_Si": 0.22, "share_of_its_oxygens_on_Hf": 0.67}}, "Si_O_Si_bridges": 41, "oxygens_on_one_Si": 14, "O_O_bonds": 0}, "structure_from_the_learned_potentials": {"cell_angstrom": [10.5, 10.5, 29.0], "elements": "O O O O Si O Si O O O O O Si O O Si Si Si O Si Si O O O Si O Si O O Si O O O Si O O O O O Si Si O O Si O O O O O Si Si O O O O O O Si Si O Si O O O Si Si O O Si O O Si O O Hf Hf O O O O O O O O O Hf Hf O Hf O Hf Hf Hf Hf O O Hf O Hf O O O O O O O O Hf Hf O Hf Hf Hf O O O Hf O O O O O O Hf O Hf O O O O O O Hf Hf O O O Hf O O O O Hf Hf O O Al O O O Al W Al O O O O O O O O O Al W Al Al O", "tags": "10110000110111101011100100001110110111110001000101110100000011100101001011211212112221121211122221221211121222221122222121121111121221211112221211111111111111111111111", "positions_angstrom": [[4.306, 8.421, 9.986], [8.443, 6.073, 7.838], [6.133, 6.86, 14.785], [5.239, 9.844, 12.01], [9.724, 2.888, 8.32], [2.887, 0.908, 8.024], [4.263, 3.494, 6.992], [10.034, 6.24, 5.828], [1.003, 9.426, 9.998], [0.127, 0.612, 11.719], [4.219, 4.968, 6.325], [10.466, 6.512, 10.191], [3.473, 1.696, 9.285], [5.287, 5.889, 9.96], [1.183, 6.95, 12.702], [7.697, 0.242, 5.85], [9.89, 1.597, 12.734], [8.454, 5.959, 6.205], [7.055, 1.389, 11.594], [0.28, 4.273, 13.35], [4.363, 2.896, 15.124], [3.634, 6.554, 8.187], [2.22, 6.694, 6.023], [9.098, 2.771, 11.952], [1.938, 1.7, 6.938], [7.77, 4.581, 5.615], [6.352, 8.117, 6.109], [4.83, 7.526, 5.965], [8.01, 5.959, 10.296], [5.158, 9.763, 10.41], [6.905, 3.708, 10.505], [3.028, 2.708, 6.236], [8.926, 8.808, 9.041], [9.268, 5.777, 9.28], [8.655, 2.882, 7.132], [8.875, 2.091, 9.511], [3.806, 5.688, 13.462], [3.104, 8.343, 14.191], [2.244, 1.47, 10.38], [7.949, 2.483, 10.819], [7.491, 9.409, 8.492], [9.236, 10.458, 5.406], [0.541, 7.594, 7.923], [1.509, 0.125, 11.029], [6.641, 9.567, 5.377], [3.904, 3.24, 8.584], [10.012, 4.357, 8.954], [6.656, 9.693, 9.816], [6.643, 8.289, 7.692], [3.959, 6.831, 9.736], [6.598, 5.298, 10.7], [2.514, 10.071, 12.191], [7.672, 0.173, 7.484], [0.867, 4.625, 11.873], [0.144, 10.117, 7.691], [0.609, 8.67, 5.522], [5.844, 3.1, 6.821], [0.024, 8.908, 8.771], [0.727, 7.261, 6.323], [7.322, 1.73, 5.297], [1.166, 6.158, 11.288], [0.546, 2.569, 13.498], [2.636, 6.349, 10.572], [1.306, 0.767, 5.766], [0.179, 10.134, 6.06], [2.857, 9.865, 13.798], [0.671, 2.4, 7.739], [0.908, 7.908, 15.519], [3.73, 6.478, 6.589], [7.495, 7.1, 5.563], [4.653, 0.746, 9.857], [7.357, 3.101, 6.204], [10.315, 5.404, 20.05], [5.536, 6.6, 17.73], [7.474, 7.201, 23.275], [1.218, 3.788, 19.51], [8.257, 5.646, 16.447], [8.621, 1.951, 23.702], [4.033, 0.032, 17.718], [8.948, 3.702, 21.89], [5.158, 2.095, 19.95], [3.074, 7.537, 18.316], [3.371, 5.448, 23.7], [0.974, 3.698, 21.697], [0.935, 8.95, 23.655], [0.973, 0.167, 19.619], [6.974, 7.532, 16.576], [8.623, 8.949, 23.703], [6.338, 3.816, 19.596], [6.222, 3.703, 21.69], [2.243, 6.605, 14.385], [3.972, 2.048, 18.351], [1.431, 7.418, 19.652], [7.474, 3.701, 23.276], [3.377, 8.955, 23.699], [6.181, 8.952, 23.644], [4.813, 8.953, 22.169], [8.066, 3.535, 18.5], [10.065, 8.952, 22.18], [3.376, 1.952, 23.698], [2.436, 9.297, 19.817], [3.693, 3.701, 21.882], [2.586, 3.614, 17.877], [5.048, 3.853, 18.1], [2.324, 5.5, 19.581], [3.697, 7.202, 21.89], [10.277, 1.967, 19.584], [4.813, 1.953, 22.169], [7.477, 0.2, 23.276], [0.932, 1.953, 23.657], [10.064, 1.952, 22.182], [2.226, 3.7, 23.279], [9.449, 2.331, 17.589], [0.107, 4.279, 17.779], [8.946, 7.204, 21.884], [6.176, 5.452, 23.647], [2.226, 7.201, 23.28], [6.223, 7.2, 21.688], [0.976, 7.204, 21.696], [8.474, 2.84, 15.808], [3.696, 0.204, 21.882], [0.073, 7.158, 18.009], [5.011, 5.49, 20.042], [2.231, 0.201, 23.281], [2.538, 5.675, 16.379], [6.296, 7.089, 19.615], [4.865, 1.886, 16.324], [7.558, 5.472, 19.93], [5.133, 8.736, 19.908], [0.929, 5.456, 23.648], [8.798, 8.537, 16.063], [8.619, 5.454, 23.699], [4.81, 5.451, 22.171], [3.738, 5.545, 18.012], [6.18, 1.954, 23.643], [6.863, 4.176, 14.181], [0.678, 9.935, 17.617], [8.955, 5.533, 18.466], [4.229, 0.062, 14.408], [8.949, 0.201, 21.89], [0.975, 0.2, 21.7], [6.224, 0.2, 21.69], [5.831, 0.888, 13.081], [10.06, 5.454, 22.175], [4.822, 2.532, 13.611], [10.434, 8.935, 20.08], [8.228, 1.117, 15.367], [9.154, 0.839, 13.913], [2.74, 2.839, 15.243], [2.319, 1.779, 19.536], [3.86, 9.091, 18.752], [5.568, 5.423, 13.946], [1.385, 1.753, 14.928], [7.91, 7.451, 18.417], [1.646, 0.117, 14.576], [6.641, 0.568, 14.886], [1.152, 4.762, 14.639], [8.781, 0.621, 16.957], [6.236, 5.686, 12.239], [9.332, 4.754, 13.759], [5.917, 9.128, 16.571], [4.78, 4.43, 15.445], [5.12, 0.082, 16.028], [10.412, 8.515, 16.795], [8.315, 4.44, 15.128], [1.592, 4.056, 16.357], [0.613, 2.382, 16.342]]}, "structure_after_r2SCAN": {"cell_angstrom": [10.5, 10.5, 29.0], "elements": "O O O O Si O Si O O O O O Si O O Si Si Si O Si Si O O O Si O Si O O Si O O O Si O O O O O Si Si O O Si O O O O O Si Si O O O O O O Si Si O Si O O O Si Si O O Si O O Si O O Hf Hf O O O O O O O O O Hf Hf O Hf O Hf Hf Hf Hf O O Hf O Hf O O O O O O O O Hf Hf O Hf Hf Hf O O O Hf O O O O O O Hf O Hf O O O O O O Hf Hf O O O Hf O O O O Hf Hf O O Al O O O Al W Al O O O O O O O O O Al W Al Al O", "tags": "10110000110111101011100100001110110111110001000101110100000011100101001011211212112221121211122221221211121222221122222121121111121221211112221211111111111111111111111", "positions_angstrom": [[4.351, 8.476, 9.962], [8.443, 6.073, 7.838], [6.189, 7.208, 14.547], [5.26, 9.945, 12.006], [9.724, 2.888, 8.32], [2.887, 0.908, 8.024], [4.263, 3.494, 6.992], [10.034, 6.24, 5.828], [0.985, 9.473, 9.997], [0.141, 0.744, 11.683], [4.219, 4.968, 6.325], [10.526, 6.568, 10.111], [3.473, 1.722, 9.27], [5.365, 5.958, 9.849], [1.209, 7.134, 12.558], [7.697, 0.242, 5.85], [9.925, 1.754, 12.687], [8.454, 5.959, 6.205], [7.044, 1.493, 11.493], [0.314, 4.474, 13.23], [4.392, 3.219, 14.913], [3.634, 6.554, 8.187], [2.22, 6.694, 6.023], [9.088, 2.885, 11.894], [1.938, 1.7, 6.938], [7.77, 4.581, 5.615], [6.352, 8.117, 6.109], [4.83, 7.526, 5.965], [8.091, 6.052, 10.282], [5.184, 9.817, 10.411], [6.966, 3.8, 10.372], [3.028, 2.708, 6.236], [8.925, 8.801, 9.027], [9.316, 5.806, 9.248], [8.655, 2.882, 7.132], [8.903, 2.074, 9.493], [3.855, 6.011, 13.297], [3.194, 8.591, 14.177], [2.235, 1.548, 10.346], [7.971, 2.563, 10.746], [7.491, 9.409, 8.492], [9.236, 10.458, 5.406], [0.541, 7.594, 7.923], [1.493, 0.204, 10.987], [6.641, 9.567, 5.377], [3.904, 3.24, 8.584], [10.012, 4.357, 8.954], [6.68, 9.732, 9.818], [6.643, 8.289, 7.692], [4.026, 6.891, 9.698], [6.669, 5.384, 10.597], [2.528, 10.181, 12.129], [7.672, 0.173, 7.484], [0.985, 4.745, 11.782], [0.144, 10.117, 7.691], [0.609, 8.67, 5.522], [5.844, 3.1, 6.821], [0.024, 8.908, 8.771], [0.727, 7.261, 6.323], [7.322, 1.73, 5.297], [1.237, 6.272, 11.197], [0.552, 2.777, 13.422], [2.719, 6.42, 10.536], [1.306, 0.767, 5.766], [0.179, 10.134, 6.06], [2.885, 10.085, 13.735], [0.671, 2.4, 7.739], [0.908, 8.227, 15.239], [3.73, 6.478, 6.589], [7.495, 7.1, 5.563], [4.655, 0.79, 9.858], [7.357, 3.101, 6.204], [10.511, 5.847, 19.776], [5.711, 6.944, 17.463], [7.686, 7.62, 22.999], [1.388, 4.177, 19.26], [8.422, 6.04, 16.195], [8.834, 2.371, 23.427], [4.144, 0.418, 17.499], [9.16, 4.122, 21.614], [5.362, 2.501, 19.701], [3.245, 7.907, 18.036], [3.584, 5.867, 23.425], [1.186, 4.118, 21.421], [1.147, 9.37, 23.38], [1.155, 0.55, 19.35], [7.092, 7.914, 16.293], [8.835, 9.369, 23.427], [6.501, 4.246, 19.336], [6.434, 4.123, 21.414], [2.278, 6.868, 14.242], [4.135, 2.431, 18.143], [1.589, 7.784, 19.372], [7.686, 4.121, 23.001], [3.59, 9.374, 23.424], [6.393, 9.372, 23.368], [5.026, 9.373, 21.894], [8.223, 3.962, 18.267], [10.277, 9.371, 21.905], [3.589, 2.371, 23.423], [2.593, 9.671, 19.534], [3.905, 4.121, 21.606], [2.746, 3.98, 17.641], [5.204, 4.231, 17.851], [2.506, 5.879, 19.313], [3.91, 7.621, 21.614], [10.44, 2.36, 19.395], [5.025, 2.373, 21.894], [7.689, 0.619, 23.0], [1.145, 2.372, 23.382], [10.277, 2.372, 21.906], [2.439, 4.119, 23.004], [9.544, 2.666, 17.443], [0.254, 4.652, 17.538], [9.158, 7.624, 21.609], [6.389, 5.872, 23.371], [2.439, 7.621, 23.005], [6.436, 7.619, 21.412], [1.188, 7.624, 21.42], [8.667, 3.172, 15.602], [3.909, 0.623, 21.607], [0.193, 7.564, 17.75], [5.191, 5.906, 19.773], [2.444, 0.62, 23.006], [2.576, 6.024, 16.177], [6.469, 7.508, 19.337], [4.946, 2.254, 16.113], [7.734, 5.906, 19.668], [5.299, 9.142, 19.638], [1.141, 5.875, 23.372], [8.862, 8.998, 15.798], [8.831, 5.873, 23.424], [5.023, 5.87, 21.896], [3.896, 5.912, 17.732], [6.393, 2.374, 23.368], [6.879, 4.488, 14.215], [0.742, 10.332, 17.332], [9.118, 5.95, 18.206], [4.224, 0.378, 14.294], [9.162, 0.621, 21.614], [1.188, 0.62, 21.425], [6.437, 0.62, 21.414], [5.787, 1.105, 12.957], [10.273, 5.874, 21.9], [4.871, 2.853, 13.406], [10.608, 9.337, 19.81], [8.257, 1.448, 15.261], [9.234, 1.003, 13.894], [2.778, 3.122, 15.028], [2.487, 2.178, 19.316], [4.018, 9.452, 18.488], [5.602, 5.718, 13.814], [1.442, 1.997, 14.836], [8.06, 7.867, 18.124], [1.668, 0.355, 14.482], [6.672, 0.93, 14.726], [1.132, 5.018, 14.527], [8.681, 1.021, 16.911], [6.296, 5.796, 12.119], [9.355, 5.015, 13.494], [5.98, 9.467, 16.363], [4.732, 4.765, 15.28], [5.176, 0.436, 15.877], [10.477, 8.905, 16.526], [8.429, 4.774, 14.947], [1.659, 4.368, 16.189], [0.748, 2.618, 16.284]]}, "run_times": ["melt and quench of 2 cells with the learned potential PET-MAD, 64 runs (167 atoms): 2,477 to 5,431 s each on 4 vCPUs (AMD EPYC, Intel Xeon).", "r²SCAN relaxation, 128 runs (167 atoms): 90 to 1,024 s each on 16 vCPUs (AMD EPYC, Intel Xeon).", "HSE06 single point, 4 runs (167 atoms): 403 to 511 s each on 16 vCPUs (AMD EPYC)."]}